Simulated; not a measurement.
{"formula": "Mn4ZnGa3", "space_group": "Pmmm", "property": "orbital make-up of the electronic states", "method": {"name": "r²SCAN, with Löwdin's projections of the states", "program": "our DFT code", "known_error": "In our tests on 61 crystals, our DFT code and VASP agreed within 0.05 eV on a centre and 1 point on a share nine times in ten, but another choice of orbitals often changes a share by 10 to 60% of itself, and typically moves a centre by 0.1 eV, or by 0.3 for an early metal's d and 0.7 for a metal's p."}, "notes": ["Our DFT code projects the states on free atoms' orbitals, made orthogonal by Löwdin's method, and our own script averages over energy, so counts and shares are approximate.", "A shell's centre is the mean energy of the middle 80% of its filled states, over all its element's atoms, and its marks are the means around their 10% and 90% points. Its count includes its share of the bonds, so a formally empty shell has one too.", "In our tests against measurement (in arXiv:1505.05245 and arXiv:2007.11150), r²SCAN put the d states of Zn and Cd 1.6 to 3.2 eV too high.", "Energies are from the Fermi level, and states are counted down to −12 eV, or −17 for Zn 3d, Ga 4s and Ga 4p. A shell may have gaps between its marks, so its centre is a mean and needn't be a level. Weight in a distant band can pull a mark far out, and the centre too.", "Densities of states are of both spins, and are converged to about 5%, except beside narrow peaks and in dips. Those at the Fermi level are averaged over about 0.1 eV, so beside a steep edge they take in its tail.", "The rest of the states lies in shells that aren't named, such as most elements' outer s, or in no orbital, as between the atoms. Most metals' empty p shells aren't projected on, so their neighbours' counts and shares take in part of that weight.", "The remaining notes are on the crystal's structure and ground state.", "r²SCAN can give a metal moments that are too large, or that the real one lacks, and can choose the wrong order.", "r²SCAN's large moments on Mn made several metals' volumes over 5% too large in our tests."], "caution": "The crystal's structure or ground state is in some doubt; see the notes after the results.", "values": {"filled_shells": {"Mn 3d": {"electrons_per_atom": 5.7, "centre_eV": -2.54, "lower_mark_eV": -4.3, "upper_mark_eV": -0.7}, "Zn 3d": {"electrons_per_atom": 9.9, "centre_eV": -7.48, "lower_mark_eV": -7.7, "upper_mark_eV": -7.1}, "Ga 4s": {"electrons_per_atom": 1.2, "centre_eV": -7.06, "lower_mark_eV": -9.9, "upper_mark_eV": -2.6}, "Ga 4p": {"electrons_per_atom": 2.7, "centre_eV": -3.64, "lower_mark_eV": -7.9, "upper_mark_eV": -0.7}}, "states_at_the_fermi_level_per_eV_per_atom": 0.52, "mean_states_per_eV_per_atom_in_ranges_from_the_fermi_level": {"−1.5 to 0 eV": 0.62, "−0.3 to 0 eV": 0.67, "0 to 0.3 eV": 0.42, "0 to 1.5 eV": 0.38}, "shares_at_the_fermi_level_percent": {"Mn 3d": 65, "Ga 4p": 22, "Ga 4s": 1, "the rest": 11}, "states_at_the_fermi_level_per_eV_per_atom_of_its_element": {"Mn 3d": 0.68, "Zn 3d": 0.02, "Ga 4s": 0.02, "Ga 4p": 0.31}}, "structure": {"cell": {"a": 3.633, "b": 3.945, "c": 7.906}, "sites": [["Mn", "1a", 0, 0, 0], ["Mn", "1c", 0, 0, 0.5], ["Mn", "2r", 0, 0.5, 0.2528], ["Zn", "1f", 0.5, 0.5, 0], ["Ga", "1h", 0.5, 0.5, 0.5], ["Ga", "2s", 0.5, 0, 0.2462]], "relaxed_in": "r²SCAN", "starting_structure": "a calculated one from the Alexandria database"}, "ground_state": {"method": "r²SCAN", "program": "our DFT code", "energy_above_hull_meV_per_atom": 16, "magnetic_order": "antiferromagnetic"}, "notes_on_the_results": {"notes": ["Within 1.5 eV of the Fermi level the density of states, per eV and atom and averaged over about 0.1 eV, is highest (0.79) at −0.85 eV. Within 1.5 eV of the Fermi level it is lowest (0.29) at +1.30 eV.", "The remaining notes are on the crystal's structure and ground state.", "The crystal's relaxation moved far from the starting structure.", "Against the structure on which the magnetic orders were first compared, the lowest one's relaxation strains the crystal by up to 3.4%."]}, "run_times": {"this_property": ["Our DFT code, r²SCAN single point with density of states (16 atoms, 225 k-points, 1,377-point k-mesh for the density of states, spin-polarised): 1.9 min on 16 vCPUs (Intel Xeon)."]}}